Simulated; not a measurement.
{"material": "amorphous SiO₂/largely crystalline HfO₂ with an oxide layer of 50% Bi and 50% Sn, at 3.6×10¹⁴ cations/cm²", "family": "thinner and thicker dipole layers between amorphous silica and largely crystalline hafnia", "design": {"dopant": "Bi", "codopant": "Sn", "share": 50, "cations": 4}, "added_cations_1e14_per_cm2": {"Bi": 1.81, "Sn": 1.81}, "method": "Learned potentials made this structure. NEP89 quenched the two films, and PET-MAD relaxed them, and then, with every mass set to 25 u, melted the middle of the stack at 5000 K, held it at 3200 K for 4.5 ps, cooled it to 1400 K in 9 ps and then to 100 K, and relaxed it. r²SCAN at 500 eV (PAW, Γ point, dipole correction) then relaxed it for up to 12 steps, towards 0.12 eV/Å. Atoms tagged 0 stayed where the potentials put them, and those tagged 2 moved as one body. The undoped stacks' and crystalline oxides' values were calculated beforehand in the DFT code, with the same PAW files. A threshold shift is the vacuum step of a blank, which is the same stack with a layer of HfO₂, less this stack's. The blank's layer has as many cations as this one. What HSE06 adds to the blank is taken from a blank with eight. No cell was tested for whether bonds still join the silica to the hafnia.", "check_against_measurements": "At this dose the method failed its check. With La, Al and Y, mean shifts from the blank were 0.165 V off, where predicting no shift gives 0.166, though the three came out in the measured order. From the stack with no layer, which wasn't the check's zero, they were 0.05 V off. The measured values were interpolated or scaled from other doses, and the other elements and quantities are unchecked at this one. No measured shift was compared for Bi. No measured shift was compared for Sn.", "limits": "There is no silicon channel, gate metal or fixed charge, and the layer was put at the interface by hand. The potentials have no explicit long-range electrostatics. PET-MAD's energies favour large dipoles more than r²SCAN's do, so it probably exaggerates differences between layers. The slab's free faces can set its gap. The melt's height is fixed by an assumed volume for each oxide, which the added thickness mostly repeats.", "note": "This is one small glass. Its step scatters from glass to glass by 0.6 to 1.2 V, depending on the layer, so only the mean of many is a prediction. A state's shares are as the DFT code divides it among the atoms, and another division would give other shares.", "zero_of_the_shifts": "The blank only adds HfO₂ to HfO₂, which should shift nothing, yet its vacuum step lies 0.21 ± 0.05 V from that of the stack with no layer, for an unknown cause. So the zero of these shifts is unsure by about that much, and those from the blank were mostly more negative than the measured ones. This layer's mean shift is negative from the blank and positive from the stack with no layer, so the calculation doesn't show which way it moves a threshold.", "threshold_shift_of_all_cells_V": {"mean": -0.192, "standard_error": 0.061, "cells": 123, "mean_from_the_stack_with_no_layer": 0.01}, "r2SCAN": {"vacuum_step_hafnia_less_silica_eV": 0.325, "slab_gap_eV": 3.22, "highest_filled_state_shares": {"Si": 0.0, "O": 0.96, "Hf": 0.04, "Sn": 0.0, "Bi": 0.0}, "lowest_empty_state_shares": {"Si": 0.02, "O": 0.41, "Hf": 0.27, "Sn": 0.0, "Bi": 0.3}, "threshold_shift_V": -0.824, "largest_force_left_eV_per_angstrom": 0.115, "dopants": {"Bi": {"effective_coordination_number": 4.1, "oxygen_bond_angstrom": 2.25, "share_of_its_oxygens_on_Si": 0.22, "share_of_its_oxygens_on_Hf": 1.0}, "Sn": {"effective_coordination_number": 5.73, "oxygen_bond_angstrom": 2.054, "share_of_its_oxygens_on_Si": 0.5, "share_of_its_oxygens_on_Hf": 0.67}}, "Si_O_Si_bridges": 40, "oxygens_on_one_Si": 16, "O_O_bonds": 0}, "structure_from_the_learned_potentials": {"cell_angstrom": [10.5, 10.5, 29.0], "elements": "Si O O Si Si Si Si O O Si Si O Si O O O O O O Si O O Si O O O O Si O Si O Si O O O O O O Si O O O Si O Si O Si Si O Si O Si Si O O Si O O O O O O O Si O Si O O O O O O O O O O Hf O O O O O O Hf Hf O Hf Hf Hf Hf O Hf O O Hf Hf Hf O O O O O O Hf Hf O O O O O O O Hf O O Hf O O O O O Hf O Hf O O O O O O O Hf O Hf O Hf Hf O O O Hf O Hf Hf Sn Bi O O Bi O O O O Sn O", "tags": "11100111110010101000110110011010100010101011100001110010100110110111010111121121121111111211121121112122112111212211122121112212122112112111221111111111111", "positions_angstrom": [[10.386, 0.362, 11.144], [4.335, 4.966, 10.354], [4.506, 8.397, 11.911], [3.596, 3.694, 6.61], [5.059, 10.08, 8.43], [7.808, 4.922, 13.126], [1.881, 10.187, 15.691], [1.12, 1.358, 10.719], [9.253, 1.201, 11.951], [0.021, 8.836, 13.468], [6.963, 6.134, 8.198], [6.933, 4.547, 8.488], [1.269, 5.024, 12.48], [4.485, 0.013, 5.22], [5.213, 6.265, 12.433], [4.47, 0.942, 7.734], [0.341, 9.543, 11.998], [0.477, 1.61, 7.877], [4.698, 9.013, 7.282], [1.615, 8.083, 7.069], [0.353, 7.277, 13.76], [9.918, 5.961, 9.391], [4.222, 6.594, 6.563], [2.77, 2.162, 13.969], [1.561, 3.638, 11.739], [10.227, 4.294, 7.219], [6.672, 10.283, 8.597], [4.969, 9.878, 11.443], [4.133, 3.94, 12.778], [5.058, 1.201, 6.217], [8.411, 6.101, 14.06], [3.952, 9.093, 5.819], [9.88, 10.408, 9.668], [4.401, 7.62, 5.282], [2.312, 8.982, 5.86], [0.42, 6.954, 6.997], [4.553, 5.782, 15.246], [8.428, 6.353, 7.495], [4.489, 3.487, 9.668], [5.656, 6.439, 7.306], [2.594, 5.969, 12.236], [4.059, 3.789, 8.158], [3.883, 0.992, 13.94], [3.396, 2.464, 10.263], [7.402, 3.321, 9.401], [4.502, 2.638, 5.766], [7.608, 0.792, 7.698], [0.862, 3.185, 7.694], [8.03, 2.126, 8.569], [9.268, 5.266, 10.698], [0.965, 9.657, 14.5], [1.818, 2.777, 10.422], [9.959, 5.845, 7.736], [2.048, 3.235, 6.594], [10.386, 5.51, 11.809], [10.395, 0.1, 8.131], [6.75, 7.053, 9.541], [1.39, 3.783, 9.121], [3.802, 5.15, 5.962], [4.429, 10.002, 9.908], [4.371, 0.469, 12.481], [8.996, 0.065, 7.269], [2.964, 3.689, 16.131], [4.053, 5.256, 11.909], [0.916, 9.347, 7.87], [8.977, 2.004, 13.353], [5.968, 2.877, 10.05], [6.573, 9.517, 11.423], [6.688, 1.162, 6.382], [8.227, 7.297, 16.528], [2.917, 7.122, 7.478], [7.878, 5.785, 11.614], [7.265, 3.653, 18.979], [9.394, 7.592, 19.973], [10.337, 2.039, 14.179], [7.089, 0.269, 23.78], [6.44, 7.532, 11.39], [6.171, 5.844, 17.642], [9.019, 6.045, 22.14], [1.785, 3.679, 19.199], [4.173, 5.157, 18.99], [10.283, 4.005, 21.399], [10.097, 5.457, 18.759], [8.989, 3.901, 17.893], [10.146, 5.842, 15.141], [4.716, 8.619, 17.965], [5.511, 3.748, 18.128], [5.412, 7.008, 19.138], [0.675, 2.289, 20.354], [5.617, 5.845, 22.65], [10.02, 2.348, 18.733], [5.938, 2.297, 20.968], [8.528, 2.18, 16.697], [3.93, 9.436, 22.608], [6.066, 10.176, 18.632], [0.166, 5.931, 20.757], [7.956, 7.623, 21.434], [8.525, 4.825, 16.176], [8.682, 3.814, 10.282], [4.554, 2.671, 19.6], [7.002, 4.846, 23.624], [2.171, 9.228, 16.934], [0.722, 7.546, 21.904], [5.849, 9.888, 22.59], [10.04, 7.905, 17.961], [6.771, 8.437, 19.653], [7.763, 2.712, 21.69], [6.4, 6.219, 20.822], [6.469, 4.591, 13.916], [3.765, 7.748, 20.182], [2.341, 2.508, 21.525], [4.3, 10.39, 19.81], [3.094, 0.58, 21.352], [6.415, 7.916, 22.76], [0.357, 4.096, 16.489], [7.89, 8.888, 15.386], [6.004, 3.704, 16.14], [6.735, 0.301, 20.973], [4.975, 4.132, 21.627], [1.247, 1.062, 16.331], [3.863, 6.576, 23.152], [3.267, 4.108, 20.57], [3.371, 10.301, 14.916], [2.853, 9.19, 18.8], [8.898, 9.302, 22.051], [10.242, 0.837, 21.495], [7.921, 0.303, 18.617], [9.254, 2.432, 23.729], [7.737, 1.36, 14.158], [2.19, 5.671, 21.117], [4.81, 1.322, 22.176], [6.798, 5.833, 15.719], [8.665, 3.586, 12.938], [8.532, 0.961, 22.61], [6.68, 10.144, 16.321], [0.04, 9.308, 20.854], [8.656, 4.088, 22.825], [1.865, 0.637, 19.651], [1.343, 7.79, 19.126], [10.322, 9.749, 18.898], [2.813, 7.704, 21.908], [1.808, 9.635, 21.656], [4.453, 3.803, 14.711], [9.523, 0.65, 17.652], [6.751, 1.649, 15.907], [4.237, 7.579, 14.153], [0.526, 6.872, 16.542], [8.938, 9.082, 13.73], [1.927, 5.153, 17.638], [5.684, 1.625, 17.648], [9.523, 9.438, 16.542], [1.04, 4.698, 14.067], [5.117, 1.783, 14.655], [1.294, 2.781, 15.237], [6.292, 7.715, 14.631]]}, "structure_after_r2SCAN": {"cell_angstrom": [10.5, 10.5, 29.0], "elements": "Si O O Si Si Si Si O O Si Si O Si O O O O O O Si O O Si O O O O Si O Si O Si O O O O O O Si O O O Si O Si O Si Si O Si O Si Si O O Si O O O O O O O Si O Si O O O O O O O O O O Hf O O O O O O Hf Hf O Hf Hf Hf Hf O Hf O O Hf Hf Hf O O O O O O Hf Hf O O O O O O O Hf O O Hf O O O O O Hf O Hf O O O O O O O Hf O Hf O Hf Hf O O O Hf O Hf Hf Sn Bi O O Bi O O O O Sn O", "tags": "11100111110010101000110110011010100010101011100001110010100110110111010111121121121111111211121121112122112111212211122121112212122112112111221111111111111", "positions_angstrom": [[10.571, 0.35, 11.115], [4.454, 4.995, 10.349], [4.8, 8.526, 12.082], [3.596, 3.694, 6.61], [5.059, 10.08, 8.43], [8.125, 4.949, 13.1], [2.315, 10.28, 15.659], [1.251, 1.362, 10.632], [9.47, 1.184, 11.952], [0.412, 8.924, 13.455], [6.963, 6.134, 8.198], [6.933, 4.547, 8.488], [1.44, 5.07, 12.435], [4.485, 0.013, 5.22], [5.398, 6.331, 12.39], [4.47, 0.942, 7.734], [0.654, 9.57, 11.946], [0.477, 1.61, 7.877], [4.698, 9.013, 7.282], [1.615, 8.083, 7.069], [0.652, 7.359, 13.767], [10.0, 6.006, 9.366], [4.222, 6.594, 6.563], [3.044, 2.128, 13.876], [1.68, 3.647, 11.737], [10.227, 4.294, 7.219], [6.672, 10.283, 8.597], [5.225, 9.949, 11.44], [4.277, 4.098, 12.86], [5.058, 1.201, 6.217], [8.792, 6.072, 14.029], [3.952, 9.093, 5.819], [9.946, 10.393, 9.684], [4.401, 7.62, 5.282], [2.312, 8.982, 5.86], [0.42, 6.954, 6.997], [5.002, 5.897, 15.361], [8.428, 6.353, 7.495], [4.565, 3.522, 9.662], [5.656, 6.439, 7.306], [2.725, 6.033, 12.124], [4.059, 3.789, 8.158], [4.265, 1.098, 13.922], [3.484, 2.501, 10.264], [7.454, 3.344, 9.404], [4.502, 2.638, 5.766], [7.608, 0.792, 7.698], [0.862, 3.185, 7.694], [8.03, 2.126, 8.569], [9.415, 5.281, 10.674], [1.441, 9.703, 14.446], [1.907, 2.802, 10.407], [9.959, 5.845, 7.736], [2.048, 3.235, 6.594], [10.559, 5.543, 11.752], [10.395, 0.1, 8.131], [6.791, 7.04, 9.554], [1.39, 3.783, 9.121], [3.802, 5.15, 5.962], [4.524, 9.977, 9.951], [4.777, 0.617, 12.455], [8.996, 0.065, 7.269], [3.322, 3.763, 16.009], [4.202, 5.353, 11.9], [0.916, 9.347, 7.87], [9.279, 2.034, 13.329], [6.032, 2.891, 10.066], [6.812, 9.55, 11.296], [6.688, 1.162, 6.382], [8.845, 7.314, 16.321], [2.917, 7.122, 7.478], [8.085, 5.835, 11.611], [7.832, 3.729, 19.023], [10.0, 7.649, 19.961], [10.66, 2.101, 14.112], [7.716, 0.34, 23.786], [6.652, 7.573, 11.413], [6.767, 5.966, 17.648], [9.646, 6.117, 22.146], [2.42, 3.702, 19.191], [4.777, 5.241, 19.012], [10.91, 4.076, 21.405], [10.725, 5.478, 18.783], [9.539, 3.962, 17.908], [10.498, 5.989, 15.225], [5.254, 8.694, 17.931], [6.088, 3.836, 18.165], [5.983, 7.096, 19.146], [1.28, 2.369, 20.361], [6.243, 5.917, 22.656], [10.59, 2.426, 18.747], [6.567, 2.384, 20.98], [9.015, 2.27, 16.685], [4.556, 9.508, 22.614], [6.636, 10.241, 18.638], [0.787, 5.998, 20.783], [8.582, 7.695, 21.44], [8.955, 4.872, 16.216], [8.765, 3.858, 10.225], [5.158, 2.74, 19.631], [7.628, 4.918, 23.63], [2.597, 9.362, 16.945], [1.348, 7.618, 21.91], [6.476, 9.959, 22.596], [10.675, 8.054, 17.985], [7.365, 8.526, 19.596], [8.39, 2.783, 21.696], [6.993, 6.323, 20.814], [6.764, 4.687, 13.867], [4.347, 7.852, 20.171], [2.968, 2.58, 21.531], [4.906, 10.47, 19.808], [3.72, 0.652, 21.358], [7.041, 7.987, 22.766], [0.799, 4.167, 16.487], [8.365, 8.996, 15.395], [6.458, 3.811, 16.144], [7.361, 0.372, 20.979], [5.602, 4.204, 21.633], [1.634, 1.154, 16.254], [4.489, 6.648, 23.158], [3.887, 4.178, 20.585], [3.826, 10.38, 14.921], [3.435, 9.314, 18.786], [9.524, 9.374, 22.057], [10.868, 0.908, 21.501], [8.433, 0.478, 18.602], [9.88, 2.504, 23.735], [8.071, 1.392, 14.178], [2.816, 5.743, 21.124], [5.436, 1.394, 22.182], [7.255, 5.892, 15.71], [8.907, 3.582, 12.858], [9.158, 1.032, 22.617], [7.144, 10.217, 16.365], [0.671, 9.391, 20.861], [9.282, 4.159, 22.831], [2.47, 0.681, 19.645], [1.911, 7.962, 19.155], [10.819, 9.888, 18.928], [3.439, 7.776, 21.914], [2.434, 9.707, 21.662], [4.871, 3.938, 14.72], [10.049, 0.763, 17.645], [7.183, 1.74, 15.93], [4.649, 7.72, 14.311], [1.077, 6.941, 16.568], [9.354, 9.271, 13.742], [2.407, 5.168, 17.61], [6.158, 1.742, 17.648], [9.992, 9.52, 16.565], [1.26, 4.761, 14.028], [5.47, 1.917, 14.665], [1.641, 2.871, 15.124], [6.741, 7.81, 14.603]]}, "run_times": ["melt and quench of 2 cells with the learned potential PET-MAD, 64 runs (155 atoms): 1,879 to 5,284 s each on 4 vCPUs (AMD EPYC, Intel Xeon).", "r²SCAN relaxation, 128 runs (155 atoms): 81 to 1,087 s each on 16 vCPUs (AMD EPYC, Intel Xeon).", "HSE06 single point, 4 runs (155 atoms): 502 to 830 s each on 16 vCPUs (AMD EPYC, Intel Xeon)."]}